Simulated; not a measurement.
{"formula": "RhAs2", "space_group": "P2_1/c", "property": "point defect", "of": {"defect": "P on As's site", "site": ["As", "4e", 0.1614, 0.1291, 0.8182]}, "method": {"name": "HSE06 supercell at one k-point, with the atoms held where r²SCAN left them after a search in PBEsol, and corrected for its size", "program": "VASP 6.6.1, with our DFT code for the band gap and the permittivities, and pydefect 0.10.1 for the correction", "known_error": "This sort of defect wasn't checked systematically, but donors' levels deeper than 0.1 eV were 0.3 eV from measured ones on average, and anion vacancies' 0.5 eV."}, "notes": ["VASP then ran HSE06 on one of the defect's structures and on the perfect cell, with the atoms held. Those are the states that were stable in r²SCAN or might become so, and the hybrid hasn't tested any other charge. The valence-band top is the perfect cell's highest level, moved by r²SCAN's step from its k-point to the true top, and the gap of 0.7 eV is HSE06's by our DFT code.", "An electron that might trap itself beside it wasn't sought. Only the nearest neighbours are listed, so longer bonds may be left out."], "caution": "Some of these results are doubtful; see the notes after them.", "values": {"host_band_gap_eV": 0.72, "stable_charges": [0], "transition_levels": []}, "structure": {"cell": {"a": 6.092, "b": 6.106, "c": 6.178, "beta": 114.17}, "sites": [["Rh", "4e", 0.2278, 0.0009, 0.2114], ["As", "4e", 0.1614, 0.1291, 0.8182], ["As", "4e", 0.3434, 0.6274, 0.1311]], "relaxed_in": "r²SCAN", "starting_structure": "a calculated one from the Materials Project"}, "ground_state": {"method": "r²SCAN", "program": "our DFT code", "energy_above_hull_meV_per_atom": 0, "magnetic_order": "none"}, "notes_on_the_results": {"notes": ["Charges from +2 to −2 were calculated, in a supercell of 72 atoms whose images lie 11.3 Å apart. There, at one mean-value k-point, away from Γ, VASP relaxed 14 defect structures with PBEsol, and then, with r²SCAN, the best at each charge that the defect held. A relaxation stops, often at its first step in the second functional, once it is predicted to gain under 4 meV more in the first or 8 meV in the second, and that gain is counted. One that runs out of steps may have up to 50 meV left. The size correction (after Kumagai and Oba) uses a static permittivity of 28 to 30 by axis, from our DFT code's perturbation theory with r²SCAN. That functional gives this crystal a direct gap of only 0.54 eV, so the permittivity is a rough one, from a coarse k-mesh that avoids the points of high symmetry. Of two sites it is on the one that is lowest at a charge of 0, by 0.20 eV in PBEsol. Its other charges were started only there, and on another site its levels may differ.", "The defect is neutral at every Fermi level, with no level found in the gap. No positive state was found to be stable in the gap. No negative state was found to be stable in the gap.", "Counting from the valence-band top, the study from r²SCAN's energies, in the same gap, has no level in the gap.", "At a charge of 0, it has 3 Rh at 2.35 Å and 1 As at 2.40 Å, where As had 3 Rh at 2.43 Å and 1 As at 2.46 Å.", "The remaining notes are on the crystal's structure and ground state.", "An estimate puts this formula's other structure higher. It rests on a stored DFT result in ABINIT's r²SCAN, shifted by a fit to the scale of our DFT code's r²SCAN. Only the shift depends on a structure that a learned potential relaxed.", "In r²SCAN, a gap as narrow as this crystal's is often half the real one, or less."]}, "run_times": {"this_property": ["Our DFT code, r²SCAN single point (12 atoms, 48 k-points): 6 s on 4 vCPUs (AMD EPYC).", "Our DFT code, HSE06 single point with band energies (12 atoms, 72 k-points, bands at 7 k-points): 2.9 min on 16 vCPUs (AMD EPYC).", "Our DFT code, r²SCAN single point with band energies (12 atoms, 96 k-points, bands at 4 k-points): 9 s on 4 vCPUs (AMD EPYC).", "Our DFT code, r²SCAN DFPT permittivity and Born charges with their ground state (12 atoms, 40 k-points): 3.3 min on 16 vCPUs (AMD EPYC).", "Our DFT code, r²SCAN DFPT Γ-point phonons with their ground state (12 atoms, 40 k-points): 11 min on 16 vCPUs (AMD EPYC).", "pydefect, finite-size charge corrections, 12 runs: 2 to 3 s each on 4 vCPUs (AMD EPYC), summing to 35 s.", "Its runs, timed or not, include those on the perfect crystal, and the semilocal search for the defect's structures."]}}